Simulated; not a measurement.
{"formula": "NpCl5", "space_group": "I4/m", "property": "refractive index and optical absorption", "method": {"name": "r²SCAN+rVV10 by independent particles, moved to HSE06's gap, without excitons, local fields, phonons or spin–orbit coupling", "program": "dft", "known_error": "We have no test on magnets, and in our tests on 54 other crystals with direct gaps over 1.2 eV, it missed the refractive index measured below the gap by 3% on average."}, "notes": ["Spin–orbit coupling, which is left out, splits a partly filled f shell, and may change the gap and this spectrum markedly.", "The onsets share the error of HSE06's gap. We have no test on such magnets, and in our tests on four magnetic dioxides of actinides HSE06 missed the measured gap by 0.3 eV on average.", "The remaining notes are on the crystal's structure and ground state.", "A partly filled 5f shell has several states in r²SCAN, and a calculation can end in one that is up to 0.1 eV per atom above the lowest, with another gap and another ranking of the magnetic orders.", "The ground state's moments on neptunium are the spins alone, without the orbital moments that spin–orbit coupling brings. The real moments on neptunium, and their order, may be quite different, or they may vanish.", "r²SCAN puts the filled 5f levels of neptunium too high and the empty ones too low, so the real gap may be much wider than r²SCAN's, as it was by 1.5 to 2 eV in our tests of three dioxides.", "r²SCAN+rVV10 can choose the wrong magnetic order, or give one to a crystal that really has none."], "caution": "Some of these results are doubtful; see the notes after them.", "values": {"refractive_index_at_long_wavelengths": 1.96, "electronic_permittivity": 3.84, "refractive_index_at_589_nm": 2.05, "refractive_index_at_589_nm_by_polarisation": {"across c": 2.12, "along c": 1.88}, "birefringence_at_long_wavelengths": 0.203, "birefringence_at_589_nm": 0.248, "abbe_number": 13, "onset_of_direct_absorption_at_1_per_μm_eV": 2.88, "onset_above_band_gap_eV": 0.03, "onset_of_direct_absorption_at_10_per_μm_eV": 3.58, "direct_absorption_at_589_nm_per_μm": 0, "efficiency_of_an_ideal_solar_cell_0.5_μm_thick_by_direct_absorption_percent": 3.2}, "structure": {"cell": {"a": 8.041, "c": 5.356}, "sites": [["Np", "2a", 0, 0, 0], ["Cl", "2b", 0, 0, 0.5], ["Cl", "8h", 0.0845, 0.2935, 0]], "relaxed_in": "r²SCAN+rVV10", "starting_structure": "a calculated one from the Alexandria database"}, "ground_state": {"method": "r²SCAN+rVV10", "program": "dft", "energy_above_hull_meV_per_atom": 36, "magnetic_order": "antiferromagnetic"}, "notes_on_the_results": {"notes": ["Every transition is moved up by 1.60 eV, which makes the least direct gap 2.86 eV, as in HSE06. That is also its band gap, to within 0.02 eV.", "The transition across r²SCAN+rVV10's least direct gap is forbidden or nearly so: its Kane energy 2|p|²/m is under 0.01 eV. No transition at that point up to 3.0 eV higher has a mean Kane energy of 1 eV.", "Some polarisation reaches 1 per μm at 2.86 eV, but from 2.98 to 3.31 eV none does, and only at 3.68 eV do they all. By axis, it is first reached at 2.88 eV across c and 2.90 eV along c. In between, the strongest absorption falls back to 0.11 per μm, at 3.00 eV.", "Up to 10 eV, the mean ε₂, smoothed by 0.1 eV, has 5 peaks, of which the lowest in energy and the most prominent are 3.0 at 3.8 eV, 3.0 at 4.9 eV, 3.6 at 6.3 eV and 2.8 at 8.8 eV.", "Sunlight (AM1.5G) offers 2.7 mA/cm² above the band gap of 2.85 eV, of which a film 500 nm thick on a mirror, with no reflection at its front, absorbs 1.4. With only the radiative loss of a perfect absorber with that gap, a film's efficiency would be 3.2%. That is as uncertain as the absorption near the edge.", "The shift exceeds the gap that it corrects, so the strength of the absorption near the edge is uncertain. Where that absorption is strong, the index is uncertain too, even at long wavelengths. In a magnet one shift for all transitions is crude, and those within an ion's own shell, which colour many such crystals, are missing. Its magnetic order, with its orbitals, has less symmetry than the given structure, and so adds to any difference between polarisations. Domains, or warmth, would average that part out. Local fields would lower the index and the absorption most for light polarised perpendicular to its chains. With Np, spin–orbit coupling could lower the edge by anything from almost nothing to about 1.2 eV, and no value from this spectrum is corrected for that. If p, d or f levels of Np form a band edge, spin–orbit coupling mixes them, which can brighten a weak or forbidden transition, though not one that parity forbids, and can shrink the spread between polarisations. r²SCAN+rVV10 misplaces the f levels of Np, so the transitions from or to them are unreliable.", "The order of its spins splits polarisations that the given structure makes alike, so the spread of the onsets is unsure, and the birefringence may owe something to that order.", "A weaker band lies below the main absorption, and the onset at 1 per μm may be either's.", "The remaining notes are on the crystal's structure and ground state.", "In its magnetic order, a distortion strains the crystal by up to 0.2%, which is averaged out in the structure that is given."]}, "run_times": {"this_property": ["HSE06 single point with band energies, 2 runs (12 atoms, 24 k-points, bands at 5 k-points, spin-polarised): 3.5 to 7.5 min each on 16 vCPUs.", "PBEsol+U single point, 2 runs (12 atoms, 12 k-points, spin-polarised): 11 to 33 s each on 4 vCPUs (Intel Xeon).", "PBEsol+U single point (12 atoms, 12 k-points, spin-polarised): 46 s on 16 vCPUs (Intel Xeon).", "PBEsol+U search for the lowest filling of the orbitals (12 atoms, 12 k-points, spin-polarised, light settings): 90 s on 4 vCPUs (Intel Xeon).", "r²SCAN+rVV10 single point with independent-particle optics, 2 runs (12 atoms, 120 k-points, spin-polarised): 6.5 min (1 k-point for the optics, 44 empty bands) and 14 min (86 empty bands, k·p interpolation between the k-points) on 16 vCPUs.", "Together these used 8.7 vCPU-hours."]}}